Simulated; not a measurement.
{"formula": "Sr6Sn2Ge", "space_group": "P-62m", "property": "band gap", "method": {"name": "HSE06, without phonons or spin–orbit coupling, but for the values that name the coupling", "program": "dft", "known_error": "In our tests HSE06 closed several narrow gaps, of up to 0.3 eV, and an optical one of 0.75 eV. A zero can also be false where the real crystal has a lower symmetry."}, "caution": "The crystal's structure or ground state is in some doubt; see the notes after the results.", "structure": {"cell": {"a": 8.745, "c": 5.015}, "sites": [["Sr", "3f", 0.249, 0, 0], ["Sr", "3g", 0.5862, 0, 0.5], ["Sn", "2c", "1/3", "2/3", 0], ["Ge", "1b", 0, 0, 0.5]], "relaxed_in": "r²SCAN", "starting_structure": "a calculated one from the Alexandria database"}, "values": {"band_gap_eV": 0.0, "band_gap_with_spin_orbit_eV": 0.0}, "ground_state": {"method": "r²SCAN", "program": "dft", "energy_above_hull_meV_per_atom": 39, "band_gap_eV": 0.0, "band_gap_with_spin_orbit_eV": 0.0, "magnetic_order": "none"}, "notes_on_the_results": {"notes": ["The bands touch, cross or nearly do, so any gap is under 0.05 eV.", "The band edges aren't followed once the gap has closed, so how far the bands overlap or have crossed is unknown.", "When HSE06 is made self-consistent with spin–orbit coupling, any gap is still under 0.05 eV.", "The remaining notes are on the crystal's structure and ground state.", "The ground state's bands, in r²SCAN, touch or overlap only slightly, and that functional can close a real gap."]}, "run_times": {"this_property": ["HSE06 single point with band energies (9 atoms, 54 k-points, bands at 2 k-points): 28 s on 16 vCPUs (AMD EPYC).", "HSE06+SOC single point with band energies (9 atoms, 54 k-points, bands at 1 k-point): 1.9 min on 32 vCPUs (AMD EPYC).", "Together these used 70 vCPU-minutes."]}}